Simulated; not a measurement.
{"formula": "Sr2GaSn", "space_group": "P2_1/m", "property": "relaxed structure and formation energy", "method": {"name": "r²SCAN", "program": "dft", "known_error": "On alloys and other crystals with few anions or none in our tests, it missed measured formation enthalpies by 0.05 eV per atom and volumes by 1.5% on average. Its competing phases and elements may have used any of our builds. Put on one zero, their energies agreed within 0.13 meV per atom in nine of ten, but about one magnetic run in fifty ended in another state."}, "notes": ["A learned potential took the relaxation's first steps, and DFT finished it. No distortion of lower symmetry was looked for, except any that an order of spins or orbitals brings, so the crystal may be unstable against one.", "The values with spin–orbit coupling rest on a further run, with no atom moved. All the others leave it out.", "The hull is built from a list of measured and predicted phases of these elements, in the same method. Most of those were relaxed by a learned potential and then loosely by DFT, which in a few left the potential's cell as it was.", "The states at the Fermi level are averaged over about 0.1 eV.", "A label such as Sr1 counts that element's sites, in the structure's order.", "The formation energy is relative to fcc Sr (ferromagnetic in r²SCAN, unlike the real metal; the moments lower that metal by about 8 meV per Sr atom), α-Ga and grey Sn.", "r²SCAN puts grey tin, the reference for Sn, about 0.1 eV per atom too far below white tin, the metal (against the real difference in Mehl et al., arXiv:2010.07168). So a metal's formation energy can be about 0.1 eV too high for each Sn atom, as our fit to measured intermetallics also finds, with a wide scatter. That changes its energy above the hull only where elemental Sn is a competing phase."], "values": {"formation_energy_eV_per_atom": -0.67, "energy_above_hull_meV_per_atom": 38, "cohesive_energy_eV_per_atom": 3.09, "band_gap_eV": 0.0, "states_at_fermi_level_per_eV_per_atom": 0.47, "unenhanced_sommerfeld_coefficient_mJ_per_K2_per_mol_of_atoms": 1.11, "density_g_per_cm3": 4.58, "volume_Å3_per_atom": 32.99, "magnetic_order": "none", "formation_energy_with_spin_orbit_eV_per_atom": -0.672, "band_gap_with_spin_orbit_eV": 0.0, "states_at_fermi_level_with_spin_orbit_per_eV_per_atom": 0.47, "dimensions_of_bonding": 3, "is_polar": false, "nearest_neighbours_Å": {"Ga–Sn": 2.81, "Sr–Ga": 3.38}, "neighbours": {"Sr1": "3 Ga (2 at 3.39 and 1 at 3.55 Å), 4 Sn (2 at 3.45, 1 at 3.47 and 1 at 3.53 Å) and 6 Sr (2 at 4.04, 2 at 4.25 and 2 at 4.31 Å)", "Sr2": "4 Ga (2 at 3.38, 1 at 3.48 and 1 at 3.56 Å), 3 Sn (2 at 3.45 and 1 at 3.47 Å) and 6 Sr (2 at 4.06, 2 at 4.20 and 2 at 4.25 Å)", "Ga": "2 Sn at 2.81 Å (106° apart) and 7 Sr at 3.38 to 3.56 Å", "Sn": "2 Ga at 2.81 Å (106° apart) and 7 Sr (4 at 3.45, 2 at 3.47 and 1 at 3.53 Å)"}, "lowest_mixture_of_other_formulas": [{"formula": "Sr3Ga2Sn2", "space_group": "Immm", "share_of_atoms": 0.438, "formation_energy_eV_per_atom": -0.716, "structure_is_by_analogy": true}, {"formula": "Sr2Sn", "space_group": "Pnma", "share_of_atoms": 0.375, "formation_energy_eV_per_atom": -0.753, "structure_is_from": "the Materials Project"}, {"formula": "SrGa2", "space_group": "P6/mmm", "share_of_atoms": 0.188, "formation_energy_eV_per_atom": -0.602, "structure_is_from": "the Materials Project"}], "energy_above_that_mixture_meV_per_atom": 38}, "structure": {"cell": {"a": 6.513, "b": 4.482, "c": 9.481, "beta": 107.49}, "sites": [["Sr", "2e", 0.2045, 0.25, 0.4264], ["Sr", "2e", 0.7146, 0.25, 0.9339], ["Ga", "2e", 0.143, 0.25, 0.7862], ["Sn", "2e", 0.6469, 0.25, 0.2836]], "relaxed_in": "r²SCAN", "before_relaxation": {"source": "a calculated one from the Alexandria database", "space_group": "P2_1/m", "cell": {"a": 6.54, "b": 4.521, "c": 9.501, "beta": 107.74}, "sites": [["Sr", "2e", 0.2053, 0.25, 0.4268], ["Sr", "2e", 0.7146, 0.25, 0.9335], ["Ga", "2e", 0.1404, 0.25, 0.7867], ["Sn", "2e", 0.6463, 0.25, 0.2838]]}}, "notes_on_the_results": {"notes": ["Another structure of this formula, one built by analogy with a form of Sr₂GaSi, in space group Amm2, lies 6 meV per atom below the crystal. That structure has a formation energy of −0.677 eV per atom and 33.0 Å³ per atom, and is listed with 4 atoms in its primitive cell. On its own mesh of k-points, that structure's gap is zero in r²SCAN.", "Weak moments appear on a coarse mesh of k-points, but not on the finest."]}, "run_times": {"relaxation_and_ground_state": ["The learned potential PET-MAD, first guess at the structure, which DFT may not use (8 atoms): 17 s on 4 vCPUs (AMD EPYC).", "r²SCAN single point, 7 runs (8 atoms): from 10 s (120 k-points, light settings) to 46 s (120 k-points, spin-polarised, light settings) on 4 vCPUs, summing to 2.9 min.", "r²SCAN single point, 5 runs (spin-polarised): from 9 s (16 atoms, 60 k-points, light settings) to 17 s (8 atoms, 336 k-points) on 16 vCPUs (AMD EPYC), summing to 65 s.", "r²SCAN relaxation, 2 runs (8 atoms, 150 k-points, spin-polarised, 7 steps): 35 to 43 s each on 16 vCPUs (AMD EPYC).", "r²SCAN single point with band energies (8 atoms, 168 k-points, bands at 261 k-points): 20 s on 16 vCPUs (AMD EPYC).", "r²SCAN single point with density of states (8 atoms, 80 k-points, 640-point k-mesh for the density of states): 9 s on 16 vCPUs (AMD EPYC).", "r²SCAN+SOC single point with density of states (8 atoms, 80 k-points, 640-point k-mesh for the density of states): 54 s on 16 vCPUs (Intel Xeon).", "Together these used 73 vCPU-minutes."]}}